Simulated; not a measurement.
{"formula": "Cu2In2SiS6", "space_group": "Cc", "property": "surface energy and band edges", "of": {"face": "(0 0 1)", "terminations": ["CuInS, with S at 0.62 Å beneath it as cut", "InS2, with S at 0.16 Å beneath it as cut"]}, "method": {"name": "r²SCAN on a slab", "program": "dft"}, "notes": ["The cut breaks 4.9 In–S (2.52 to 2.53 Å) and 2.5 Cu–S (2.40 Å) bonds per nm², for the two new faces together.", "The slab's two sides differ, so its energy and stress are their means, and any pair of numbers is in the order of the terminations.", "The slab is bare and stoichiometric. A learned potential (PET-OMat) chose its cut.", "The remaining notes are on the crystal's structure and ground state.", "r²SCAN puts Cu's and Ag's filled d levels too high, so such a compound's gap is typically 0.6 to 1.1 eV too narrow, and can close."], "caution": "Some of these results are doubtful; see the notes after them.", "values": {"mean_surface_energy_J_per_m2": null, "ionisation_energy_eV": null, "electron_affinity_eV": null}, "structure": {"cell": {"a": 11.919, "b": 6.812, "c": 12.011, "beta": 110.34}, "sites": [["Cu", "4a", 0, 0.1156, 0], ["Cu", "4a", 0.2008, 0.2714, 0.6548], ["In", "4a", 0.0167, 0.3814, 0.3053], ["In", "4a", 0.3416, 0.0711, 0.9984], ["Si", "4a", 0.267, 0.2407, 0.2401], ["S", "4a", 0.0196, 0.2276, 0.4967], ["S", "4a", 0.1906, 0.2607, 0.0536], ["S", "4a", 0.1947, 0.0119, 0.7912], ["S", "4a", 0.2143, 0.5, 0.3048], ["S", "4a", 0.3824, 0.2496, 0.6087], ["S", "4a", 0.4546, 0.242, 0.3069]], "relaxed_in": "r²SCAN", "starting_structure": "a calculated one from the Materials Project", "slab": {"atoms": 44, "thickness_A": 22.5, "surface_cell": {"a": 6.81, "b": 6.86, "gamma": 60.3}}}, "ground_state": {"method": "r²SCAN", "program": "dft", "energy_above_hull_meV_per_atom": 47, "magnetic_order": "none"}, "notes_on_the_results": {"notes": ["As cut, the slab has an electric field inside, from a polar cut or from charge that passes between its sides, and it wasn't relaxed. Another termination of this face needn't have one. Such a field tilts a slab's levels, and makes its energy depend on its thickness. So its figures are unreliable, and none is given as a value."], "on_the_method": {"known_error": "None applies, since it gives no value."}}, "run_times": {"this_property": ["The learned potential PET-OMat, first guess at the structure, which DFT may not use (22 atoms): 9 s on 4 vCPUs (AMD EPYC).", "The learned potential PET-OMat, screening and relaxations of candidate slabs, 5 runs (at most 128 atoms): from 64 s (1 face) to 7.8 min (14 faces) on 16 vCPUs, summing to 17 min.", "r²SCAN single point, 37 runs: from 17 s (44 atoms, 6 k-points, cell with vacuum) to 7.4 min (132 atoms, 20 k-points, cell with vacuum) on 16 vCPUs, summing to 77 min.", "r²SCAN relaxation in a fixed cell, 8 runs (cell with vacuum): from 48 s (44 atoms, 8 k-points, 6 steps) to 8.6 min (88 atoms, 24 k-points, 10 steps) on 16 vCPUs (AMD EPYC), summing to 25 min.", "r²SCAN single point with band energies, 2 runs (bands at 17 k-points, cell with vacuum): 2.4 min (66 atoms, 15 k-points) and 6.8 min (88 atoms, 40 k-points) on 16 vCPUs (AMD EPYC).", "r²SCAN single point with band energies, 2 runs (22 atoms, bands at 1 k-point): 25 s (32 k-points) and 36 s (50 k-points) on 4 vCPUs (AMD EPYC).", "HSE06 single point (22 atoms, 32 k-points): 23 s on 32 vCPUs (AMD EPYC).", "HSE06 single point (44 atoms, 6 k-points, cell with vacuum): 2.6 min on 16 vCPUs (AMD EPYC).", "Together these used 35 vCPU-hours.", "These runs were for 9 cuts of its faces together."]}}